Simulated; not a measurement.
{"series": "Wet etching by water, with 3 further water molecules: Ti(OH)₂–NHTi(OH)₃, with OH or OOH on the centre", "what_changes": "the number of OOH groups on the centre", "about": "These values are gathered from the members' own records, and the series may have further members that aren't given here. A pair of members is compared in the methods that have both. The methods disagree on it if two put it in opposite orders, each by more than any stated margin, and it's otherwise too close to tell if one is within that margin. Signs are counted likewise. A percentage is null where the mean size is within the margin. Agreement between methods doesn't show that they're right.", "quantities": [{"quantity": "the free-energy barrier at 25 °C, in kJ/mol, as the largest rise from the separate reactants, their complex or an intermediate", "methods_and_checks": ["Each cluster is a free molecule, whose name gives the bond that breaks after a dash, or as atoms 1 and 2 of its SMILES, and one step's rate isn't a film's etch rate. The functionals' values are def2-TZVPD single points by PySCF 2.15.1, in SMD water unless another continuum is named, on B3LYP-D4's structures, which a learned potential proposed, and with B3LYP-D4's vibrations. Any CCSD(T) is Psi4 1.11's DLPNO, with MP2's correction to the basis limit and ωB97M-V's solvation. The separate reactants are the cluster alone, and the etchant with its waters, each at 1 mol/L but for water, which is pure. Every method's barrier is along the path whose top is the lowest found by ωB97M-V, though it may start from a minimum beside that path, and every method's highest free energy is on that same path, which needn't be the lowest by the other methods. These calculations missed their check against measurements. ωB97M-V's barriers are 13 kJ/mol (17%) off on average for molecules in water, and order 49 of 53 clearly different pairs rightly, but its differences are about as far off as the measured ones are large. Against films' etch rates it's 27 kJ/mol (30%) off for Si, Ge and their compounds, and 44 (54%) too low for metals' oxides. It orders only 24 of 35 clear pairs of films rightly, and wrongly makes nitride faster than silica in dilute HF, and Ge slower than Si in H₂O₂.", "A metal starts with at most four neighbours here, fewer than it has in many solids, and so may react far more easily than its film. Its levels include its uptake of water, which is taken to be fast, so they aren't like for like with a nonmetal's. It can take up only the case's own few waters, which it shares with any second metal, so it may still have too few."], "members": [{"member": "Ti(OH)₃–NHTi(OH)₃", "note": "Hydrolysis. The cluster's form has NH₂(Ti)(Ti) and O(Ti) in place of the named form's NH(Ti)(Ti) and OH(Ti), since none was found that is clearly lower by ωB97M-V.", "ωB97M-V": 13.8, "PBE0-D3(BJ)": 22.7, "r²SCAN-D4": 14.5, "LC-ωPBE-D3(BJ)": 21.9, "ωB97M-V in C-PCM": 7.9}, {"member": "Ti(OOH)(OH)₂–NHTi(OH)₃", "note": "Hydrolysis. The cluster's form has NH₂(Ti)(Ti) and O(Ti) in place of the named form's NH(Ti)(Ti) and OH(Ti), since none was found that is clearly lower by ωB97M-V.", "ωB97M-V": 26.4, "PBE0-D3(BJ)": 16.4, "r²SCAN-D4": 15.7, "LC-ωPBE-D3(BJ)": 31.1, "ωB97M-V in C-PCM": 23.8}], "agreement": {"margin": 4.0, "all methods": {"on_each_member's_sign": {"agree": 2, "disagree": 0}, "on_each_pair's_order": {"agree": 0, "disagree": 1}}, "PBE0-D3(BJ) against ωB97M-V": {"on_each_member's_sign": {"agree": 2, "disagree": 0}, "on_each_pair's_order": {"agree": 0, "disagree": 1}, "mean_difference": -0.55, "mean_absolute_difference_as_percent_of_the_mean_size": 47.0, "mean_absolute_difference_in_changes_between_members_as_percent_of_their_mean_size": 150.0}, "r²SCAN-D4 against ωB97M-V": {"on_each_member's_sign": {"agree": 2, "disagree": 0}, "on_each_pair's_order": {"agree": 0, "disagree": 0, "too_close_to_tell": 1}, "mean_difference": -5.0, "mean_absolute_difference_as_percent_of_the_mean_size": 28.4, "mean_absolute_difference_in_changes_between_members_as_percent_of_their_mean_size": 90.5}, "LC-ωPBE-D3(BJ) against ωB97M-V": {"on_each_member's_sign": {"agree": 2, "disagree": 0}, "on_each_pair's_order": {"agree": 1, "disagree": 0}, "mean_difference": 6.4, "mean_absolute_difference_as_percent_of_the_mean_size": 31.8, "mean_absolute_difference_in_changes_between_members_as_percent_of_their_mean_size": 27.0}, "ωB97M-V in C-PCM against ωB97M-V": {"on_each_member's_sign": {"agree": 2, "disagree": 0}, "on_each_pair's_order": {"agree": 1, "disagree": 0}, "mean_difference": -4.25, "mean_absolute_difference_as_percent_of_the_mean_size": 21.1, "mean_absolute_difference_in_changes_between_members_as_percent_of_their_mean_size": 26.2}}}, {"quantity": "the path's highest free energy above the separate reactants at 25 °C, in kJ/mol", "methods_and_checks": ["Each cluster is a free molecule, whose name gives the bond that breaks after a dash, or as atoms 1 and 2 of its SMILES, and one step's rate isn't a film's etch rate. The functionals' values are def2-TZVPD single points by PySCF 2.15.1, in SMD water unless another continuum is named, on B3LYP-D4's structures, which a learned potential proposed, and with B3LYP-D4's vibrations. Any CCSD(T) is Psi4 1.11's DLPNO, with MP2's correction to the basis limit and ωB97M-V's solvation. The separate reactants are the cluster alone, and the etchant with its waters, each at 1 mol/L but for water, which is pure. Every method's barrier is along the path whose top is the lowest found by ωB97M-V, though it may start from a minimum beside that path, and every method's highest free energy is on that same path, which needn't be the lowest by the other methods. These calculations missed their check against measurements. ωB97M-V's barriers are 13 kJ/mol (17%) off on average for molecules in water, and order 49 of 53 clearly different pairs rightly, but its differences are about as far off as the measured ones are large. Against films' etch rates it's 27 kJ/mol (30%) off for Si, Ge and their compounds, and 44 (54%) too low for metals' oxides. It orders only 24 of 35 clear pairs of films rightly, and wrongly makes nitride faster than silica in dilute HF, and Ge slower than Si in H₂O₂.", "A metal starts with at most four neighbours here, fewer than it has in many solids, and so may react far more easily than its film. Its levels include its uptake of water, which is taken to be fast, so they aren't like for like with a nonmetal's. It can take up only the case's own few waters, which it shares with any second metal, so it may still have too few."], "members": [{"member": "Ti(OH)₃–NHTi(OH)₃", "ωB97M-V": -7.3, "PBE0-D3(BJ)": 5.6, "r²SCAN-D4": -14.4, "LC-ωPBE-D3(BJ)": 5.3, "ωB97M-V in C-PCM": -22.5}, {"member": "Ti(OOH)(OH)₂–NHTi(OH)₃", "ωB97M-V": 8.6, "PBE0-D3(BJ)": 16.4, "r²SCAN-D4": 3.0, "LC-ωPBE-D3(BJ)": 19.2, "ωB97M-V in C-PCM": 0.8}], "agreement": {"margin": 4.0, "all methods": {"on_each_member's_sign": {"agree": 0, "disagree": 1, "too_close_to_tell": 1}, "on_each_pair's_order": {"agree": 1, "disagree": 0}}, "PBE0-D3(BJ) against ωB97M-V": {"on_each_member's_sign": {"agree": 1, "disagree": 1}, "on_each_pair's_order": {"agree": 1, "disagree": 0}, "mean_difference": 10.3, "mean_absolute_difference_as_percent_of_the_mean_size": 130.2, "mean_absolute_difference_in_changes_between_members_as_percent_of_their_mean_size": 32.1}, "r²SCAN-D4 against ωB97M-V": {"on_each_member's_sign": {"agree": 1, "disagree": 0, "too_close_to_tell": 1}, "on_each_pair's_order": {"agree": 1, "disagree": 0}, "mean_difference": -6.35, "mean_absolute_difference_as_percent_of_the_mean_size": 79.9, "mean_absolute_difference_in_changes_between_members_as_percent_of_their_mean_size": 9.4}, "LC-ωPBE-D3(BJ) against ωB97M-V": {"on_each_member's_sign": {"agree": 1, "disagree": 1}, "on_each_pair's_order": {"agree": 1, "disagree": 0}, "mean_difference": 11.6, "mean_absolute_difference_as_percent_of_the_mean_size": 145.9, "mean_absolute_difference_in_changes_between_members_as_percent_of_their_mean_size": 12.6}, "ωB97M-V in C-PCM against ωB97M-V": {"on_each_member's_sign": {"agree": 1, "disagree": 0, "too_close_to_tell": 1}, "on_each_pair's_order": {"agree": 1, "disagree": 0}, "mean_difference": -11.5, "mean_absolute_difference_as_percent_of_the_mean_size": 144.7, "mean_absolute_difference_in_changes_between_members_as_percent_of_their_mean_size": 46.5}}}, {"quantity": "the free energy of the whole reaction with the neutral reagent, between separate molecules with no explicit water at 25 °C, in kJ/mol", "methods_and_checks": ["Each cluster is a free molecule, whose name gives the bond that breaks after a dash, or as atoms 1 and 2 of its SMILES, and one step's rate isn't a film's etch rate. The functionals' values are def2-TZVPD single points by PySCF 2.15.1, in SMD water unless another continuum is named, on B3LYP-D4's structures, which a learned potential proposed, and with B3LYP-D4's vibrations. Any CCSD(T) is Psi4 1.11's DLPNO, with MP2's correction to the basis limit and ωB97M-V's solvation. The separate reactants are the cluster alone, and the etchant with its waters, each at 1 mol/L but for water, which is pure.", "Against eight measured equilibria, ωB97M-V's net reactions are 28 kJ/mol (109%) too favourable for the four in which HF replaces a borate's OH, and 6 (47%) off on average for the rest."], "members": [{"member": "Ti(OH)₃–NHTi(OH)₃", "note": "The form of [OH][Ti]([OH])([OH])[NH][Ti]([OH])([OH])[OH] that is used has NH₂(Ti)(Ti) and O(Ti) in place of the named form's NH(Ti)(Ti) and OH(Ti), since none was found that is clearly lower by ωB97M-V. The form of [NH2][Ti]([OH])([OH])[OH] that is used has NH₃(Ti) and O(Ti) in place of the named form's NH₂(Ti) and OH(Ti), since none was found that is clearly lower by ωB97M-V.", "ωB97M-V": -76.1, "PBE0-D3(BJ)": -71.9, "r²SCAN-D4": -77.0, "LC-ωPBE-D3(BJ)": -73.9, "CCSD(T)": -69.2, "ωB97M-V in C-PCM": -82.9}, {"member": "Ti(OOH)(OH)₂–NHTi(OH)₃", "note": "The form of O[O][Ti]([OH])([OH])[NH][Ti]([OH])([OH])[OH] that is used has NH₂(Ti)(Ti) and O(Ti) in place of the named form's NH(Ti)(Ti) and OH(Ti), since none was found that is clearly lower by ωB97M-V. The form of [NH2][Ti]([OH])([OH])[OH] that is used has NH₃(Ti) and O(Ti) in place of the named form's NH₂(Ti) and OH(Ti), since none was found that is clearly lower by ωB97M-V.", "ωB97M-V": -48.9, "PBE0-D3(BJ)": -39.0, "r²SCAN-D4": -41.6, "LC-ωPBE-D3(BJ)": -44.3, "CCSD(T)": -53.8, "ωB97M-V in C-PCM": -49.7}], "agreement": {"margin": 4.0, "all methods": {"on_each_member's_sign": {"agree": 2, "disagree": 0}, "on_each_pair's_order": {"agree": 1, "disagree": 0}}, "PBE0-D3(BJ) against ωB97M-V": {"on_each_member's_sign": {"agree": 2, "disagree": 0}, "on_each_pair's_order": {"agree": 1, "disagree": 0}, "mean_difference": 7.05, "mean_absolute_difference_as_percent_of_the_mean_size": 11.3, "mean_absolute_difference_in_changes_between_members_as_percent_of_their_mean_size": 21.0}, "r²SCAN-D4 against ωB97M-V": {"on_each_member's_sign": {"agree": 2, "disagree": 0}, "on_each_pair's_order": {"agree": 1, "disagree": 0}, "mean_difference": 3.2, "mean_absolute_difference_as_percent_of_the_mean_size": 6.6, "mean_absolute_difference_in_changes_between_members_as_percent_of_their_mean_size": 30.1}, "LC-ωPBE-D3(BJ) against ωB97M-V": {"on_each_member's_sign": {"agree": 2, "disagree": 0}, "on_each_pair's_order": {"agree": 1, "disagree": 0}, "mean_difference": 3.4, "mean_absolute_difference_as_percent_of_the_mean_size": 5.4, "mean_absolute_difference_in_changes_between_members_as_percent_of_their_mean_size": 8.8}, "CCSD(T) against ωB97M-V": {"on_each_member's_sign": {"agree": 2, "disagree": 0}, "on_each_pair's_order": {"agree": 1, "disagree": 0}, "mean_difference": 1.0, "mean_absolute_difference_as_percent_of_the_mean_size": 9.4, "mean_absolute_difference_in_changes_between_members_as_percent_of_their_mean_size": 43.4}, "ωB97M-V in C-PCM against ωB97M-V": {"on_each_member's_sign": {"agree": 2, "disagree": 0}, "on_each_pair's_order": {"agree": 1, "disagree": 0}, "mean_difference": -3.8, "mean_absolute_difference_as_percent_of_the_mean_size": 6.1, "mean_absolute_difference_in_changes_between_members_as_percent_of_their_mean_size": 22.1}}}]}